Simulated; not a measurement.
{"formula": "La2ScPd4Al3", "space_group": "P-4m2", "property": "optical response and colour of a metal", "method": {"name": "r²SCAN", "program": "dft", "known_error": "In our tests on 21 metals, its reflectance near 633 nm missed the measured one by 4 percentage points in the median, but by 19 to 28 in copper, TiN and AuAl₂, and in an earlier test by 38 in VN."}, "notes": ["The spectrum is that of independent particles, without local fields or spin–orbit coupling. The free electrons' damping isn't calculated, but taken as 0.1 eV. The transitions between bands are smeared by 0.1 eV, and their lifetimes, which would smooth peaks and dips, are left out.", "A reflectance is a flat surface's at normal incidence, and the colour is that of its mirror reflection in daylight. They and ε are means over polarisations. The film is free-standing and has that mean ε, and the sunlight is AM1.5G. The sphere is far smaller than the wavelength, and a value for a range is a mean over photon energy.", "r²SCAN misplaces the f levels of La, so the transitions from or to them are unreliable.", "The lowest plasmon is taken as the first energy at which ε₁ rises through zero with an ε₂ under 2, or under 5 if that zero is sharp. The strongest peak of energy loss can lie far higher. Over 8 eV ε₁ often grazes zero, so the plasmon can be many eV wide, and another zero could have counted. Its energy hasn't been tested against measurement."], "values": {"unscreened_plasma_energy_of_free_electrons_eV": 3.59, "least_unscreened_plasma_energy_over_polarisations_eV": 2.03, "polarisation_of_plasmon_and_onset": "across c", "lowest_plasmon_eV": 11.91, "interband_onset_eV": null, "reflectance_percent": {"450 nm": 43, "550 nm": 55, "633 nm": 58, "650 nm": 59}, "permittivity_at_633_nm": {"ε1": -6.2, "ε2": 13}, "interband_ε2": {"0.5 eV": 88, "0.75 eV": 50, "1 eV": 35, "1.25 eV": 27, "1.5 eV": 22, "2 eV": 13, "3 eV": 8.2, "5 eV": 7.1}, "plasmonic_quality_−ε1/ε2_at_633_nm": 0.48, "colour_CIELAB": {"L*": 79, "a*": -1, "b*": 11, "C*": 11}, "sunlight_absorbed_by_an_opaque_piece_percent": 39, "daylight_through_a_10_nm_film_percent": 35, "width_of_hyperbolic_range_eV": 0.0, "absorption_of_a_small_sphere_in_water_um2_per_um3": {"400 to 700 nm": 25, "700 to 1350 nm": 5.8}, "mean_interband_ε2_from_800_to_2500_nm": 41}, "structure": {"cell": {"a": 4.398, "c": 10.587}, "sites": [["La", "2g", 0, 0.5, 0.2627], ["Sc", "1a", 0, 0, 0], ["Pd", "1c", 0.5, 0.5, 0.5], ["Pd", "1d", 0, 0, 0.5], ["Pd", "2g", 0, 0.5, 0.8559], ["Al", "1b", 0.5, 0.5, 0], ["Al", "2g", 0, 0.5, 0.6161]], "relaxed_in": "r²SCAN", "starting_structure": "a calculated one from the Alexandria database"}, "ground_state": {"method": "r²SCAN", "program": "dft", "energy_above_hull_meV_per_atom": 31, "magnetic_order": "none"}, "notes_on_the_results": {"notes": ["The free electrons' plasma energy is 3.59 eV (4.2 across c and 2.0 along c). The plasmon is given for light polarised across c, where the crystal conducts best. That polarisation's ε₁ first rises through zero at 3.42 eV, but with an ε₂ of 7.2 that is too damped to count as a plasmon. The lowest zero that is sharp, or has little loss, is the plasmon at 11.91 eV.", "For light polarised across c, the ε₂ of the transitions between bands is already over 1 at 0.3 eV, the lowest energy that is looked at, so no onset is given. A clear window, in which it stays under 1 just above the plasmon, is looked for only where the plasmon lies under 5 eV.", "At 633 nm, by axis, ε is −3.8 + 13i across c and −11 + 13i along c. Depending on the polarisation, it reflects 53% across c and 68% along c, a contrast of 14 points by the unrounded values.", "The absorption of a small sphere of it in water has no strong, clear peak between 0.5 and 5 eV, but rises to 62 μm² per μm³ by 5 eV. The sphere's plasmon needs ε₁ near −3.5 and a small ε₂.", "From 3.43 eV to 4.72 eV, ε₁ is negative for one polarisation and positive for another, and that is the widest of several such stretches. But to count as hyperbolic it has to be larger in size than ε₂ in both, and no such range is 0.05 eV wide. Within that stretch it comes nearest at 3.92 eV, where ε is 0.99 + 7.9i across c and −3.0 + 8.2i along c."]}, "run_times": {"this_property": ["r²SCAN single point with independent-particle optics (10 atoms, 294 k-points, 147-point k-mesh for the optics, 169 bands, k·p interpolation between the k-points): 1.8 min on 4 vCPUs (AMD EPYC)."]}}